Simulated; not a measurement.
{"formula": "Ac6CmO12", "space_group": "R-3", "property": "relaxed structure and formation energy", "method": {"name": "r²SCAN", "program": "dft", "known_error": "On compounds of Pa to Cm in our tests, with or without rVV10, it missed over 50 measured formation enthalpies by 0.07 to 0.08 eV per atom and 147 volumes by 2.2% on average."}, "notes": ["DFT took every step of the relaxation. No distortion of lower symmetry was looked for, except any that an order of spins or orbitals brings, so the crystal may be unstable against one.", "The values with spin–orbit coupling rest on a further run, with no atom moved and the spins started along c. All the others leave it out. With Pa to Cm we haven't tested the coupling's effect on the formation energy against measurement, and it can differ much between functionals and between programs.", "The hull is built from a list of measured and predicted phases of these elements, in the same method. Most of those were relaxed by a learned potential and then loosely by DFT, which in a few left the potential's cell as it was.", "In our tests the cohesive energies of Th to Cm missed by up to 1 eV per atom.", "The density takes Cm's mass number as 247.", "A label such as O1 counts that element's sites, in the structure's order.", "The formation energy is relative to fcc Ac, antiferromagnetic distorted double hcp Cm and O₂ molecules.", "Our list of phases has no other structure of this formula, so none was compared.", "Nearly all the compounds of Cm from which the hull is built are copies of like elements' compounds, so a missing competing phase is likelier than usual.", "A partly filled 5f shell has several states in r²SCAN, and a calculation can end in one that is up to 0.1 eV per atom above the lowest, with another gap and another ranking of the magnetic orders.", "The moments on curium are the spins alone, without the orbital moment, which opposes the spin and is usually as large or larger. The real moments on curium, and their order, may be quite different, or they may vanish.", "r²SCAN can choose the wrong magnetic order, or give one to a crystal that really has none."], "caution": "Some of these results are doubtful; see the notes after them.", "values": {"formation_energy_eV_per_atom": -3.351, "energy_above_hull_meV_per_atom": 8, "cohesive_energy_eV_per_atom": 6.46, "band_gap_eV": 0.78, "gap_is_direct": false, "least_direct_gap_eV": 0.81, "density_g_per_cm3": 8.62, "volume_Å3_per_atom": 18.26, "magnetic_order": "ferromagnetic", "kind_of_order_is_decided_in_this_method": false, "net_moment_μB_per_formula_unit": 4.0, "formation_energy_with_spin_orbit_eV_per_atom": -3.378, "band_gap_with_spin_orbit_eV": 0.78, "dimensions_of_bonding": 3, "is_polar": false, "nearest_neighbours_Å": {"Cm–O": 2.12, "Ac–O": 2.44}, "neighbours": {"Ac": "7 O at 2.44 to 2.84 Å", "Cm": "6 O at 2.12 Å [CmO₆ octahedron, angles 84 to 96°]", "O1": "4 Ac at 2.44 to 2.52 Å", "O2": "1 Cm at 2.12 Å and 3 Ac (1 at 2.64, 1 at 2.70 and 1 at 2.84 Å)"}, "shortest_distances_of_other_pairs_Å": {"Ac–Cm": 3.96, "Ac–Ac": 3.97}, "lowest_mixture_of_other_formulas": [{"formula": "Ac2O3", "space_group": "P-3m1", "share_of_atoms": 0.395, "formation_energy_eV_per_atom": -3.6, "structure_is_from": "the Materials Project"}, {"formula": "Ac2O2(O2)", "space_group": "C2/m", "share_of_atoms": 0.316, "formation_energy_eV_per_atom": -3.087, "structure_is_by_analogy": true}, {"formula": "Ac2Cm2O7", "space_group": "Fd-3m", "share_of_atoms": 0.289, "formation_energy_eV_per_atom": -3.329, "structure_is_by_analogy": true}], "energy_above_that_mixture_meV_per_atom": 8}, "structure": {"cell": {"a": 10.797, "c": 10.31}, "sites": [["Ac", "18f", 0.0463, 0.2537, 0.6488], ["Cm", "3a", 0, 0, 0], ["O", "18f", 0.038, 0.2277, 0.4051], ["O", "18f", 0.0429, 0.1862, 0.8951]], "relaxed_in": "r²SCAN", "before_relaxation": {"source": "a guess, made by putting other elements into another crystal's structure, with its cell estimated from like compounds, by learned potentials and a fit to DFT's volumes", "space_group": "R-3", "cell": {"a": 10.74, "c": 10.244}, "sites": [["Ac", "18f", 0.0468, 0.2538, 0.65], ["Cm", "3a", 0, 0, 0], ["O", "18f", 0.0388, 0.2277, 0.4051], ["O", "18f", 0.0406, 0.1842, 0.8964]]}}, "notes_on_the_results": {"notes": ["Through its 7 O, Ac shares edges with 8 Ac and 1 Cm, and corners with 2 Ac and 1 Cm. Through its 6 O, Cm shares edges with 6 Ac, and corners with 6 Ac.", "The relaxed crystal is itself among the listed phases, one built by analogy with a form of Ac₆PuO₁₂.", "Actinium and curium have no stable isotopes, so this crystal is radioactive.", "The magnetic order is undecided, since the lowest states are too close to rank with confidence. The spins lie 7.1 Å or more apart and hardly couple, so they would be paramagnetic at all but the lowest temperatures.", "The gap depends on the order: in r²SCAN and on the same k-points, another state, with opposed spins and no net moment, has a gap that is 0.05 eV wider.", "The band gap is indirect, from a point near k = (0.36, 0.24, 0.14) to the zone-boundary point k = (0.5, 0.5, 0). At their nearest, the two edges' k-points lie 0.25 Å⁻¹ apart. Both edges of the gap belong to the majority spin. The least direct gap within one spin lies at the zone-boundary point k = (0.5, 0.5, 0). r²SCAN puts the filled 5f levels of curium too high and the empty ones too low, so the real gap may be much wider than r²SCAN's, as it was by 1.5 to 2 eV in our tests of three dioxides. Here k is in the reciprocal axes of the conventional cell."]}, "run_times": {"relaxation_and_ground_state": ["r²SCAN single point (19 atoms, 54 k-points, spin-polarised): 2.0 min on 4 vCPUs (Intel Xeon).", "r²SCAN single point, 10 runs (spin-polarised): from 18 s (19 atoms, 4×4×4 k-mesh, light settings) to 8.0 min (38 atoms, 32 k-points, light settings) on 16 vCPUs, summing to 18 min.", "r²SCAN relaxation (19 atoms, 4×4×4 k-mesh, spin-polarised, 8 steps): 61 s on 16 vCPUs (AMD EPYC).", "r²SCAN single point with band energies, 4 runs (19 atoms, spin-polarised): from 22 s (128 k-points, bands at 15 k-points) to 64 s (128 k-points, bands at 80 k-points) on 16 vCPUs, summing to 2.7 min.", "r²SCAN+SOC single point with band energies (19 atoms, 54 k-points, bands at 15 k-points): 1.8 min on 16 vCPUs (AMD EPYC).", "Together these used 6.4 vCPU-hours."]}}